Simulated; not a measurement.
{"formula": "Ti5MnAl2", "space_group": "I4/mmm", "property": "Bader charges", "method": {"name": "r²SCAN, with Bader's analysis of the density", "program": "our DFT code", "known_error": "In our tests on over 100 crystals, our DFT code's and VASP's mean charges of an element differed by 0.01 e in the median, and by about 0.3 e at most, in perchlorates, where our DFT code's match a calculation with all the electrons."}, "notes": ["Sites are numbered by element in the order of the structure's list, and are given only where an element's atoms differ by 0.05 e or more.", "A Bader charge is not an oxidation state: in a salt it's usually smaller, and in an alloy it also counts how the atoms share the space.", "Our own script averages the atoms' charges, and gives any maximum of the density on a bond between two like atoms of a non-metal or metalloid to those atoms.", "Electrons between the atoms, as in an electride, count as an atom's unless the density has a maximum there.", "The remaining notes are on the crystal's structure and ground state.", "r²SCAN can give a metal moments that are too large, or that the real one lacks, and can choose the wrong order."], "values": {"mean_charges_e": {"Ti": 0.73, "Mn": -1.73, "Al": -0.95}, "charges_of_unlike_sites_e": {"Ti1": 0.41, "Ti2": 0.8}, "mean_basin_volumes_Å3": {"Ti": 12.9, "Mn": 21.1, "Al": 20.3}}, "structure": {"cell": {"a": 4.521, "c": 12.359}, "sites": [["Ti", "2a", 0, 0, 0], ["Ti", "8g", 0, 0.5, 0.1184], ["Mn", "2b", 0, 0, 0.5], ["Al", "4e", 0, 0, 0.2492]], "relaxed_in": "r²SCAN", "starting_structure": "a calculated one from the Alexandria database"}, "ground_state": {"method": "r²SCAN", "program": "our DFT code", "energy_above_hull_meV_per_atom": 106, "magnetic_order": "ferrimagnetic"}, "run_times": {"this_property": ["Our DFT code, r²SCAN single point with Bader charges (8 atoms, 784 k-points, spin-polarised): 83 s on 4 vCPUs (Intel Xeon)."]}}